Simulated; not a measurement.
{"formula": "Cu2CdSnSe3S", "space_group": "Cm", "property": "band gap under pressure", "method": {"name": "r²SCAN, from cells of slightly less and more volume with the shape and atoms relaxed, at 0 K", "program": "dft", "known_error": "In our tests of r²SCAN on nine mostly stiff crystals without moments, the gap's dE/d ln V was on average 1.0 eV from the measured one and its dE/dP 7 meV per GPa, though a soft crystal's error per GPa can be many times that."}, "notes": ["The remaining notes are on the crystal's structure and ground state.", "r²SCAN puts Cu's and Ag's filled d levels too high, so such a compound's gap is typically 0.6 to 1.1 eV too narrow, and can close."], "caution": "Some of these results are doubtful; see the notes after them.", "values": {"gap_slope_with_pressure_meV_per_GPa": 27.8, "gap_slope_with_log_volume_eV": -1.74, "least_direct_gap_slope_with_log_volume_eV": -1.74, "hydrostatic_bulk_modulus_GPa": 62.8}, "structure": {"cell": {"a": 8.172, "b": 8.185, "c": 6.962, "beta": 125.59}, "sites": [["Cu", "4b", 0, 0.2357, 0], ["Cd", "2a", 0.4854, 0, 0.4789], ["Sn", "2a", 0.9977, 0, 0.4849], ["Se", "2a", 0.6104, 0, 0.2018], ["Se", "4b", 0.1355, 0.2452, 0.7686], ["S", "2a", 0.0995, 0, 0.2129]], "relaxed_in": "r²SCAN", "starting_structure": "a calculated one from the Open Quantum Materials Database"}, "ground_state": {"method": "r²SCAN", "program": "dft", "energy_above_hull_meV_per_atom": 13, "band_gap_eV": 0.07, "band_gap_with_spin_orbit_eV": 0.0, "magnetic_order": "none"}, "notes_on_the_results": {"notes": ["With 1% less and more volume (steps of 0.01 in ln V), and the shape and atoms relaxed, the pressure changes by +0.64 and −0.61 GPa, which is a bulk modulus of 62.8 GPa. Each 1% of volume changes a by 0.33%, b by 0.32% and c by 0.35%, and the angles too.", "The r²SCAN gap changes by +18 meV when squeezed and by −17 meV when stretched, so dE/d ln V is −1.74 eV and dE/dP is 27.8 meV per GPa.", "The gap stays direct, so the least direct gap has nearly the same slope.", "Spin–orbit coupling closes the gap in r²SCAN, so these values, which leave it out, may be far off."]}, "run_times": {"this_property": ["r²SCAN relaxation in a fixed cell, 7 runs (8 atoms, 432 k-points): from 15 s (1 step) to 59 s (6 steps) on 16 vCPUs (AMD EPYC), summing to 4.6 min.", "r²SCAN single point with band energies, 3 runs (8 atoms, 245 k-points, bands at 294 k-points): 19 to 22 s each on 16 vCPUs (AMD EPYC), summing to 62 s.", "Together these used 90 vCPU-minutes."]}}